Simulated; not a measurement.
{"formula": "Sr5Fe3F19", "space_group": "Cc", "property": "relaxed structure and formation energy", "method": {"name": "r²SCAN+U (U = 2.5 eV on Fe)", "program": "dft", "known_error": "On oxides and halides with a U in our tests, it missed measured formation enthalpies by 0.03 eV per atom and volumes by 1% on average. Its competing phases and elements may have used any of our builds. Put on one zero, their energies agreed within 0.13 meV per atom in nine of ten, but about one magnetic run in fifty ended in another state."}, "notes": ["The hull is built from a list of measured and predicted phases of these elements, in the same method. Most of those were relaxed by a learned potential and then loosely by DFT, which in a few left the potential's cell as it was.", "The energies of the metals with a U, and of O₂, F₂ and Cl₂, each have a shift that is fitted to measured formation enthalpies.", "In our tests on fluorides of Cr and Co, the method favoured the metal's higher valence by about 0.2 eV per metal atom, which bears on the energy above the hull.", "A label such as Sr1 counts that element's sites, in the structure's order.", "The formation energy is relative to fcc Sr (ferromagnetic in r²SCAN, unlike the real metal; the moments lower that metal by about 8 meV per Sr atom), Fe's fitted energy and F₂'s fitted energy.", "In our tests on five chlorides and bromides, the gap in r²SCAN with a U was up to 1.5 eV too narrow. We have tested no fluoride, whose gap may be several eV too narrow.", "r²SCAN+U can choose the wrong magnetic order, or give one to a crystal that really has none."], "caution": "Some of these results are doubtful; see the notes after them.", "values": {"formation_energy_eV_per_atom": -3.54, "energy_above_hull_meV_per_atom": 10, "band_gap_eV": 3.53, "gap_is_direct": true, "least_direct_gap_eV": 3.53, "density_g_per_cm3": 4.29, "volume_Å3_per_atom": 13.86, "magnetic_order": "antiferromagnetic", "kind_of_order_is_decided_in_this_method": false, "net_moment_μB_per_formula_unit": 0.0, "dimensions_of_bonding": 3, "is_polar": true, "nearest_neighbours_Å": {"Fe–F": 1.89, "Sr–F": 2.35}, "neighbours": {"Sr1": "9 F at 2.37 to 2.74 Å", "Sr2, Sr4 and Sr5": "9 F at 2.35 to 2.85 Å [more F from 3.30 Å]", "Sr3": "10 F (7 at 2.36 to 2.61 and 3 at 3.10 to 3.27 Å) [2 more F at 3.60 to 3.69 Å]", "Fe1, Fe2 and Fe3": "6 F at 1.89 to 2.05 Å [FeF₆ octahedron, angles 79 to 111°]", "F1 and F13": "1 Fe at 1.90 to 1.92 Å and 3 Sr at 2.59 to 3.10 Å", "F2, F5, F8, F9, F10, F11, F12, F15, F16, F17 and F18": "1 Fe at 1.89 to 1.97 Å and 2 Sr at 2.37 to 2.67 Å", "F3 and F7": "1 Fe at 1.99 to 2.00 Å and 3 Sr at 2.55 to 2.65 Å", "F4": "4 Sr at 2.42 to 2.74 Å", "F6": "1 Fe at 1.94 Å and 3 Sr (1 at 2.57, 1 at 2.81 and 1 at 3.27 Å)", "F14": "3 Sr (1 at 2.35, 1 at 2.36 and 1 at 2.38 Å)", "F19": "2 Fe at 1.95 and 2.05 Å (133° apart) and 1 Sr at 2.67 Å"}, "shortest_distances_of_other_pairs_Å": {"Sr–Fe": 3.37, "Fe–Fe": 3.66, "Sr–Sr": 3.74}, "lowest_mixture_of_other_formulas": [{"formula": "SrFeF5", "space_group": "P2_1/c", "share_of_atoms": 0.778, "formation_energy_eV_per_atom": -3.349, "structure_is_from": "the Materials Project"}, {"formula": "SrF2", "space_group": "Fm-3m", "share_of_atoms": 0.222, "formation_energy_eV_per_atom": -4.254, "structure_is_from": "the Materials Project"}], "energy_above_that_mixture_meV_per_atom": 10}, "structure": {"cell": {"a": 16.101, "b": 14.229, "c": 7.323, "beta": 116.89}, "sites": [["Sr", "4a", 0, 0.0269, 0], ["Sr", "4a", 0.0496, 0.271, 0.3566], ["Sr", "4a", 0.2208, 0.4359, 0.054], ["Sr", "4a", 0.2496, 0.0668, 0.5341], ["Sr", "4a", 0.4172, 0.2272, 0.2392], ["Fe", "4a", 0.1499, 0.1715, 0.9342], ["Fe", "4a", 0.3191, 0.3351, 0.6401], ["Fe", "4a", 0.4751, 0.0014, 0.4489], ["F", "4a", 0.0365, 0.384, 0.0677], ["F", "4a", 0.0497, 0.0945, 0.7489], ["F", "4a", 0.0591, 0.2033, 0.0391], ["F", "4a", 0.084, 0.0983, 0.3894], ["F", "4a", 0.0908, 0.4452, 0.5054], ["F", "4a", 0.0919, 0.2728, 0.7398], ["F", "4a", 0.1747, 0.0676, 0.1364], ["F", "4a", 0.2244, 0.2386, 0.559], ["F", "4a", 0.2314, 0.403, 0.3941], ["F", "4a", 0.2383, 0.1033, 0.8705], ["F", "4a", 0.244, 0.2548, 0.1052], ["F", "4a", 0.2696, 0.415, 0.7841], ["F", "4a", 0.3562, 0.063, 0.3506], ["F", "4a", 0.376, 0.3855, 0.2456], ["F", "4a", 0.39, 0.2576, 0.5426], ["F", "4a", 0.4029, 0.4377, 0.6721], ["F", "4a", 0.406, 0.2844, 0.9082], ["F", "4a", 0.4145, 0.1053, 0.7892], ["F", "4a", 0.4711, 0.0564, 0.186]], "relaxed_in": "r²SCAN+U (U = 2.5 eV on Fe)", "before_relaxation": {"source": "a calculated one from the Materials Project", "space_group": "P1", "cell": {"a": 7.415, "b": 10.858, "c": 10.957, "alpha": 84.64, "beta": 71.98, "gamma": 72.31}, "sites": [["Sr", "1a", 0, 0, 0], ["Sr", "1a", 0.0005, 0.5327, 0.5083], ["Sr", "1a", 0.191, 0.1361, 0.4879], ["Sr", "1a", 0.3482, 0.4909, 0.857], ["Sr", "1a", 0.5286, 0.6303, 0.354], ["Sr", "1a", 0.534, 0.3063, 0.155], ["Sr", "1a", 0.5493, 0.088, 0.8399], ["Sr", "1a", 0.7178, 0.6477, 0.9536], ["Sr", "1a", 0.8147, 0.9879, 0.3993], ["Sr", "1a", 0.9951, 0.3247, 0.1977], ["Fe", "1a", 0.0543, 0.8177, 0.6795], ["Fe", "1a", 0.1095, 0.6523, 0.1629], ["Fe", "1a", 0.4194, 0.976, 0.1908], ["Fe", "1a", 0.5541, 0.8089, 0.6714], ["Fe", "1a", 0.5844, 0.3312, 0.5162], ["Fe", "1a", 0.9565, 0.2948, 0.8345], ["F", "1a", 0.0311, 0.3238, 0.6513], ["F", "1a", 0.0501, 0.4277, 0.8792], ["F", "1a", 0.0925, 0.65, 0.7606], ["F", "1a", 0.1334, 0.3492, 0.3751], ["F", "1a", 0.1772, 0.9714, 0.327], ["F", "1a", 0.1992, 0.1511, 0.8275], ["F", "1a", 0.2228, 0.4642, 0.1235], ["F", "1a", 0.2235, 0.6236, 0.3055], ["F", "1a", 0.2323, 0.7479, 0.5191], ["F", "1a", 0.2637, 0.8681, 0.7226], ["F", "1a", 0.2975, 0.0035, 0.0527], ["F", "1a", 0.3076, 0.1651, 0.223], ["F", "1a", 0.338, 0.4693, 0.5299], ["F", "1a", 0.3488, 0.6603, 0.0241], ["F", "1a", 0.4203, 0.2767, 0.972], ["F", "1a", 0.4898, 0.1983, 0.4713], ["F", "1a", 0.517, 0.298, 0.697], ["F", "1a", 0.5241, 0.9775, 0.3347], ["F", "1a", 0.5354, 0.7912, 0.1663], ["F", "1a", 0.5489, 0.8516, 0.841], ["F", "1a", 0.5583, 0.9843, 0.6201], ["F", "1a", 0.5634, 0.6375, 0.7385], ["F", "1a", 0.6244, 0.7569, 0.496], ["F", "1a", 0.6425, 0.0246, 0.0653], ["F", "1a", 0.6429, 0.3761, 0.3308], ["F", "1a", 0.6833, 0.5039, 0.1325], ["F", "1a", 0.6979, 0.4297, 0.8735], ["F", "1a", 0.7006, 0.4685, 0.5229], ["F", "1a", 0.8406, 0.125, 0.2158], ["F", "1a", 0.8439, 0.157, 0.8272], ["F", "1a", 0.8501, 0.2024, 0.4646], ["F", "1a", 0.8545, 0.7608, 0.6244], ["F", "1a", 0.8873, 0.8924, 0.8458], ["F", "1a", 0.8885, 0.2549, 0.0207], ["F", "1a", 0.8925, 0.5952, 0.2905], ["F", "1a", 0.9737, 0.9833, 0.5975], ["F", "1a", 0.9893, 0.6628, 0.0284], ["F", "1a", 0.9945, 0.8373, 0.1929]]}}, "notes_on_the_results": {"notes": ["DFT reaches this structure both by itself and after a learned potential has taken the relaxation's first steps. No distortion of lower symmetry was looked for, except any that an order of spins or orbitals brings, so the crystal may be unstable against one.", "The crystal's relaxation began in space group P1 with 54 atoms in the primitive cell, and ended within 0.03 Å of the higher symmetry of space group Cc.", "Through its 9 to 10 F, each Sr shares faces with 0 to 2 Sr and 0 to 1 Fe, edges with 3 to 5 Sr and 0 to 2 Fe, and corners with 2 to 5 Sr and 2 to 4 Fe. Through its 6 F, Fe1 shares a face with 1 Sr, edges with 3 Sr, and corners with 6 Sr. Through its 6 F, Fe2 shares a face with 1 Sr, an edge with 1 Sr, and corners with 8 Sr. Through its 6 F, Fe3 shares a face with 1 Sr, edges with 3 Sr, and corners with 3 Sr and 2 Fe (Fe–F–Fe 133°).", "Another structure of this formula, one from the Materials Project in space group P1, lies 10 meV per atom above the crystal.", "The magnetic order is undecided, since the lowest states are too close to rank with confidence.", "Occupations of the d shells' natural orbitals, out of 1 for each spin, with U = 2.5 eV on Fe: Fe3, majority 1.00, 0.99 × 4 and minority 0.23, 0.18, 0.09, 0.08 × 2; Fe1, majority 0.99 × 5 and minority 0.21, 0.19, 0.09, 0.08 × 2; Fe2, majority 0.99 × 5 and minority 0.20 × 2, 0.08 × 2, 0.07.", "The band gap is direct, at the zone-boundary point k = (0.5, 0.5, −0.5). The conduction bands are as low at the zone-boundary point k = (1, 0, −0.5), to within 0.01 eV. Here k is in the reciprocal axes of the conventional cell."]}, "run_times": {"relaxation_and_ground_state": ["The learned potential PET-OMat, first guess at the structure, which DFT may not use (54 atoms): 30 s on 4 vCPUs (AMD EPYC).", "r²SCAN+U single point, 3 runs (54 atoms, spin-polarised): from 31 s (12 k-points) to 3.1 min (60 k-points) on 16 vCPUs, summing to 4.2 min.", "r²SCAN+U single point (54 atoms, 18 k-points, spin-polarised): 4.3 min on 4 vCPUs (Intel Xeon Platinum 8259CL).", "r²SCAN+U relaxation, 4 runs (54 atoms, spin-polarised): from 6 s (18 k-points, 6 steps) to 9 s (12 k-points, 12 steps) on one H100 GPU, summing to 30 s.", "r²SCAN+U single point, 32 runs: from 21 s (54 atoms, 18 k-points, spin-polarised, light settings) to 2.4 min (54 atoms, 60 k-points, spin-polarised) on 16 vCPUs, summing to 26 min.", "r²SCAN+U relaxation (54 atoms, 18 k-points, spin-polarised, 6 steps): 75 s on 16 vCPUs (AMD EPYC).", "r²SCAN+U single point with band energies (54 atoms, 60 k-points, bands at 98 k-points, spin-polarised): 4.0 min on 16 vCPUs (Intel Xeon 6975P-C).", "r²SCAN+U single point with band energies (54 atoms, 60 k-points, bands at 68 k-points, spin-polarised): 10 s on one H100 GPU.", "Together these used 9.8 vCPU-hours and 40 s of an H100."]}}